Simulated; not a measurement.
{"formula": "Tb4ZrAl15", "space_group": "R-3m", "property": "Bader charges", "method": {"name": "r²SCAN, with Bader's analysis of the density", "program": "our DFT code", "known_error": "In our tests on ten compounds of lanthanides with 4f in the core, our DFT code's charge on the lanthanide was 0.03 to 0.08 e higher than VASP's, and no other element's differed by more."}, "notes": ["Sites are numbered by element in the order of the structure's list, and are given only where an element's atoms differ by 0.05 e or more.", "A Bader charge is not an oxidation state: in a salt it's usually smaller, and in an alloy it also counts how the atoms share the space.", "Our own script averages the atoms' charges, and gives any maximum of the density on a bond between two like atoms of a non-metal or metalloid to those atoms.", "Electrons between the atoms, as in an electride, count as an atom's unless the density has a maximum there.", "The remaining notes are on the crystal's structure and ground state.", "Tb is calculated as trivalent, with its 4f electrons held in the core, so their moment and levels are left out. Its PAW file is pslibrary's, regenerated with an added f projector that was set by agreement with VASP."], "values": {"mean_charges_e": {"Tb": 1.06, "Zr": 1.02, "Al": -0.35}, "charges_of_unlike_sites_e": {"Al1": -0.27, "Al2": -0.42, "Al3": -0.33}, "mean_basin_volumes_Å3": {"Tb": 17.4, "Zr": 17.3, "Al": 19.2}}, "structure": {"cell": {"a": 6.018, "c": 35.831}, "sites": [["Tb", "6c", 0, 0, 0.131], ["Tb", "6c", 0, 0, 0.3997], ["Zr", "3a", 0, 0, 0], ["Al", "9e", 0.5, 0, 0], ["Al", "18h", 0.1517, 0.8483, 0.7313], ["Al", "18h", 0.1645, 0.8355, 0.1999]], "relaxed_in": "r²SCAN", "starting_structure": "a calculated one from the Materials Project"}, "ground_state": {"method": "r²SCAN", "program": "our DFT code", "energy_above_hull_meV_per_atom": 33, "magnetic_order_without_4f_moments": "none"}, "run_times": {"this_property": ["Our DFT code, r²SCAN single point with Bader charges (20 atoms, 256 k-points): 14 s on 16 vCPUs (AMD EPYC)."]}}